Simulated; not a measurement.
{"formula": "Cs2SnAs", "space_group": "Pbcm", "property": "electric field gradients and quadrupole couplings", "method": {"name": "r²SCAN+rVV10", "program": "dft", "known_error": "In our tests on 74 crystals, 83 quadrupole couplings of various elements lay typically 10% from the measured ones, and within 25% four times in five, though small ones can be far off."}, "notes": ["The gradients are for atoms at rest. Vzz is the tensor's principal value of largest size. A coupling is the size of eQVzz/h, for the isotope's tabulated quadrupole moment Q (Stone, IAEA, INDC(NDS)-0833, 2021). A site's number counts its element's sites in the structure's order.", "Spin–orbit coupling is left out, which can move the gradients at and beside Sn. In our tests it moved some heavy elements' by next to nothing, and Bi's in Bi₂Se₃ by over half."], "caution": "Some of these results are doubtful; see the notes after them.", "values": {"sites": {"Cs1": {"Vzz_1e21_V_per_m2": -6.6, "asymmetry": 0.43, "isotope": "133Cs", "quadrupole_coupling_size_MHz": 0.548, "highest_NQR_line_MHz": 0.115}, "Cs2": {"Vzz_1e21_V_per_m2": 5.3, "asymmetry": 0.79, "isotope": "133Cs", "quadrupole_coupling_size_MHz": 0.44, "highest_NQR_line_MHz": 0.088}, "Sn": {"Vzz_1e21_V_per_m2": 11.6, "asymmetry": 0.45}, "As": {"Vzz_1e21_V_per_m2": -19.6, "asymmetry": 0.12, "Vzz_axis": "at 86° to its shortest bond (to Sn)", "isotope": "75As", "quadrupole_coupling_size_MHz": 147, "highest_NQR_line_MHz": 73.8}}}, "structure": {"cell": {"a": 7.077, "b": 13.454, "c": 6.362}, "sites": [["Cs", "4d", 0.1063, 0.1547, 0.25], ["Cs", "4d", 0.3285, 0.4794, 0.25], ["Sn", "4c", 0.6075, 0.25, 0], ["As", "4d", 0.1809, 0.8754, 0.25]], "relaxed_in": "r²SCAN+rVV10", "starting_structure": "a calculated one, made by putting other elements into a structure from the Materials Project or the Crystallography Open Database and relaxing it with the learned potential PET-OMat"}, "ground_state": {"method": "r²SCAN+rVV10", "program": "dft", "energy_above_hull_meV_per_atom": 0, "magnetic_order": "none"}, "notes_on_the_results": {"notes": ["Among the atoms of As, Vzz lies along 2 different directions.", "By Löwdin's projections, As's p orbital along the axis of Vzz holds 1.45 electrons, and the two across it 1.14 each on average. These counts move charge from anions to cations, so they compare only between sites with like neighbours, and to about 0.03 electron. In our tests such counts followed large changes of a gradient, but not always those of about 10%.", "At Cs1, Cs2 and Sn, a coarser mesh of k-points may change the gradient by up to a quarter, or by 0.04 × 10²¹ V/m² where it is small.", "The remaining notes are on the crystal's structure and ground state.", "The ground state's bands, in r²SCAN+rVV10, touch or overlap only slightly, and that functional can close a real gap."]}, "run_times": {"this_property": ["r²SCAN+rVV10 single point with electric field gradients, 2 runs (16 atoms): 10 s (168 k-points) and 41 s (320 k-points) on 16 vCPUs.", "r²SCAN+rVV10 single point (16 atoms, 168 k-points): 26 s on 16 vCPUs (Intel Xeon).", "Together these used 21 vCPU-minutes."]}}